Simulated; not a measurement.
{"formula": "Rb2K2BeP2", "space_group": "R-3m", "property": "effective masses", "method": {"name": "r²SCAN+rVV10 without spin–orbit coupling or phonons, as the bare bands' conductivity masses, averaged over each edge's carriers at 300 K", "program": "The DFT code and BoltzTraP2 26.3.1", "known_error": "In our tests against HSE06 with spin–orbit coupling, r²SCAN's mean masses were 8% off for the electrons of 12 semiconductors and 13% off for the holes of nine, which were mostly too light."}, "notes": ["A carrier's mass is the harmonic mean over directions.", "The distance to the next band is the least at one k-point, among the states within 0.1 eV of the edge.", "Coordinates of k are in the reciprocal axes of the conventional cell.", "The remaining notes are on the crystal's structure and ground state.", "The gap in r²SCAN+rVV10 is typically 20 to 30% too narrow, by our tests."], "structure": {"cell": {"a": 5.596, "c": 26.03}, "sites": [["Rb", "6c", 0, 0, 0.208], ["K", "6c", 0, 0, 0.3735], ["Be", "3a", 0, 0, 0], ["P", "6c", 0, 0, 0.0762]], "relaxed_in": "r²SCAN+rVV10", "starting_structure": "a calculated one, made by putting other elements into a structure from the Materials Project or the Crystallography Open Database and relaxing it with the learned potential PET-OMat"}, "values": {"electron_mass_mₑ": 0.33, "electron_masses_by_direction_mₑ": {"in the ab plane": 0.33, "along c": 0.34}, "electron_density_of_states_mass_mₑ": 0.32, "effective_density_of_conduction_states_at_300_K_per_cm3": 4.6e+18, "conduction_bottom_at": "Γ", "distance_to_the_next_conduction_band_eV": 1.66, "hole_mass_mₑ": 2.7, "hole_masses_by_direction_mₑ": {"in the ab plane": 2.6, "along c": 2.8}, "hole_density_of_states_mass_mₑ": 5.9, "effective_density_of_valence_states_at_300_K_per_cm3": 3.6e+20, "valence_top_at": "zone-boundary point k = (0.5, 0, 0.5)", "distance_to_the_next_valence_band_eV": 0.06}, "ground_state": {"method": "r²SCAN+rVV10", "program": "dft", "energy_above_hull_meV_per_atom": 1, "magnetic_order": "none"}, "run_times": {"this_property": ["r²SCAN+rVV10 single point with band energies, 2 runs (7 atoms, 49 k-points): 9 s (bands at 35 k-points) and 9 s (bands at 34 k-points) on 4 vCPUs (AMD EPYC).", "r²SCAN+rVV10 single point with band energies, 4 runs (7 atoms, 49 k-points): from 6 s (bands at 121 k-points) to 8 s (bands at 320 k-points) on 16 vCPUs (AMD EPYC), summing to 29 s.", "BoltzTraP2, band interpolation and Boltzmann transport (7 atoms, 3 bands, 366 irreducible k-points): 10 s on 4 vCPUs (Intel Xeon).", "Together these used 9.6 vCPU-minutes."]}}